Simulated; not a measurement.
{"formula": "SnAs4S7", "space_group": "P2_1/m", "property": "Mössbauer parameters", "of": {"nucleus": "119Sn"}, "method": {"name": "r²SCAN+rVV10", "program": "dft", "known_error": "In our tests its isomer shifts missed 27 measured ones by 0.12 mm/s on average, and its splittings were typically a quarter off, and too large for tin(II)."}, "notes": ["The parameters are for atoms at rest. Velocities are for the γ ray of 23.87 keV. The splitting has the sign of eQVzz, for the excited level's tabulated quadrupole moment Q of −132 mb (Stone, IAEA, INDC(NDS)-0833, 2021).", "The isomer shift is against CaSnO₃ or SnO₂, from the density at the nucleus by a straight line that is fitted to the measured shifts of 27 sites. How well it ranks similar crystals hasn't been tested.", "Spin–orbit coupling is left out, which can move the gradients at and beside Sn. In our tests it moved some heavy elements' by next to nothing, and Bi's in Bi₂Se₃ by over half."], "caution": "The crystal's structure or ground state is in some doubt; see the notes after the results.", "values": {"sites": {"Sn": {"isomer_shift_mm_per_s": 3.47, "quadrupole_splitting_mm_per_s": 0.61, "Vzz_1e21_V_per_m2": -7.37, "asymmetry": 0.03, "Vzz_axis": "at 36° to its shortest bond (to S)"}}}, "structure": {"cell": {"a": 10.969, "b": 3.619, "c": 14.017, "beta": 104.45}, "sites": [["Sn", "2e", 0.1181, 0.25, 0.2802], ["As", "2e", 0.426, 0.25, 0.8906], ["As", "2e", 0.5505, 0.25, 0.6317], ["As", "2e", 0.8319, 0.25, 0.0363], ["As", "2e", 0.8478, 0.25, 0.4785], ["S", "2e", 0.0106, 0.25, 0.6108], ["S", "2e", 0.0341, 0.25, 0.8964], ["S", "2e", 0.2656, 0.25, 0.4627], ["S", "2e", 0.3946, 0.25, 0.0432], ["S", "2e", 0.5569, 0.25, 0.3186], ["S", "2e", 0.7182, 0.25, 0.7611], ["S", "2e", 0.7389, 0.25, 0.1653]], "relaxed_in": "r²SCAN+rVV10", "starting_structure": "a guess, made by putting other elements into another crystal's structure, and relaxing or resizing it with learned potentials"}, "ground_state": {"method": "r²SCAN+rVV10", "program": "dft", "energy_above_hull_meV_per_atom": 77, "magnetic_order": "none"}, "notes_on_the_results": {"notes": ["By Löwdin's projections, Sn's valence shell holds 1.81 s and 1.74 p electrons, of which the p orbital along the axis of Vzz holds 0.64 electrons, and the two across it 0.55 each on average. These counts move charge from anions to cations, so they compare only between sites with like neighbours, and to about 0.03 electron. In our tests an imbalance of under 0.2 electron followed the gradient poorly. In a few test crystals an s electron was worth about +3.6 mm/s of shift, and a p electron −0.4.", "The remaining notes are on the crystal's structure and ground state.", "In r²SCAN+rVV10, a gap as narrow as this crystal's is often half the real one, or less."]}, "run_times": {"this_property": ["r²SCAN+rVV10 single point with electric field gradients (24 atoms, 72 k-points): 17 s on 16 vCPUs (AMD EPYC).", "r²SCAN+rVV10 single point (24 atoms, 72 k-points): 27 s on 16 vCPUs (AMD EPYC).", "Together these used 12 vCPU-minutes."]}}